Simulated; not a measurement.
{"material": "amorphous SiO₂/largely crystalline HfO₂ with an oxide layer of 75% Pb and 25% V", "family": "dipole layers between amorphous silica and largely crystalline hafnia", "design": {"dopant": "Pb", "codopant": "V", "share": 25}, "added_cations_1e14_per_cm2": {"Pb": 5.44, "V": 1.81}, "method": "Learned potentials made this structure. NEP89 quenched the two films, and PET-MAD relaxed them, and then, with every mass set to 25 u, melted the middle of the stack at 5000 K, held it at 3200 K for 4.5 ps, cooled it to 1400 K in 9 ps and then to 100 K, and relaxed it. r²SCAN at 500 eV (PAW, Γ point, dipole correction) then relaxed it for up to 12 steps, towards 0.12 eV/Å. Atoms tagged 0 stayed where the potentials put them, and those tagged 2 moved as one body. The undoped stacks' and crystalline oxides' values were calculated beforehand in the DFT code, with the same PAW files. A threshold shift is the vacuum step of a blank, which is the same stack with a layer of HfO₂, less this stack's.", "check_against_measurements": "This method missed its check: for six elements, differences between mean shifts were 0.32 V off, where 0.25 was allowed and predicting no change gives 0.44. That supports a large change's direction, and not its size. The other quantities are unchecked. No measured shift was compared for Pb. No measured shift was compared for V.", "limits": "There is no silicon channel, gate metal or fixed charge, and the layer was put at the interface by hand. The potentials have no explicit long-range electrostatics. PET-MAD's energies favour large dipoles more than r²SCAN's do, so it probably exaggerates differences between layers. The slab's free faces can set its gap. The melt's height is fixed by an assumed volume for each oxide, which the added thickness mostly repeats.", "note": "This is one small glass. Its step scatters from glass to glass by 0.6 to 1.2 V, depending on the layer, so only the mean of many is a prediction. A state's shares are as the DFT code divides it among the atoms, and another division would give other shares.", "zero_of_the_shifts": "The blank only adds HfO₂ to HfO₂, which should shift nothing, yet its vacuum step lies 0.26 ± 0.05 V from that of the stack with no layer, for an unknown cause. So the zero of these shifts is unsure by about that much, and those from the blank were mostly more negative than the measured ones.", "threshold_shift_of_all_cells_V": {"mean": -0.784, "standard_error": 0.07, "cells": 127, "mean_from_the_stack_with_no_layer": -0.523}, "r2SCAN": {"vacuum_step_hafnia_less_silica_eV": -1.169, "slab_gap_eV": 1.69, "highest_filled_state_shares": {"O": 0.72, "Si": 0.02, "Hf": 0.02, "Pb": 0.25, "V": 0.0}, "lowest_empty_state_shares": {"O": 0.26, "Si": 0.0, "Hf": 0.03, "Pb": 0.0, "V": 0.7}, "threshold_shift_V": 0.115, "largest_force_left_eV_per_angstrom": 0.103, "dopants": {"Pb": {"effective_coordination_number": 3.63, "oxygen_bond_angstrom": 2.385, "share_of_its_oxygens_on_Si": 0.25, "share_of_its_oxygens_on_Hf": 0.69}, "V": {"effective_coordination_number": 3.65, "oxygen_bond_angstrom": 1.742, "share_of_its_oxygens_on_Si": 0.0, "share_of_its_oxygens_on_Hf": 0.89}}, "Si_O_Si_bridges": 47, "oxygens_on_one_Si": 3, "O_O_bonds": 0}, "structure_from_the_learned_potentials": {"cell_angstrom": [10.5, 10.5, 30.0], "elements": "O Si O O O Si Si Si Si O O Si O O Si O O Si O O O Si O O O O O Si Si Si O O O O O Si O Si O Si O O O Si Si O O O Si Si O O Si O Si O O O O O O Si O O Si O O O O O O Si Hf O O Hf O Hf O Hf O O Hf O Hf O O O O O Hf Hf Hf O O Hf O O O Hf O Hf O Hf O O O O Hf Hf Hf Hf O Hf O O O Hf O O O O O Hf O Hf O O O O Hf O O O O Hf O O O O O Hf O O O O Pb O V O O Pb O Pb O O Pb V O O Pb Pb O", "tags": "0001011010000111101011011110001101000101110000011001111010000110010101112222112111222211111122212211222211112211122221122121221111122111212222111111111111111111111", "positions_angstrom": [[9.705, 2.914, 5.438], [5.353, 4.503, 6.849], [2.316, 9.972, 5.963], [6.265, 3.624, 10.696], [0.91, 6.389, 7.779], [9.364, 6.332, 12.21], [5.267, 10.361, 11.813], [0.956, 6.766, 6.18], [1.536, 6.836, 11.879], [6.154, 0.969, 8.045], [7.594, 1.298, 5.876], [10.492, 2.656, 8.589], [0.578, 3.699, 7.493], [7.64, 8.605, 10.438], [5.065, 2.618, 11.15], [1.697, 7.198, 10.249], [2.179, 10.034, 10.348], [9.18, 1.547, 6.215], [5.273, 10.031, 10.217], [6.654, 5.392, 6.47], [1.719, 3.296, 11.848], [2.37, 9.673, 11.926], [1.204, 1.643, 8.967], [1.063, 10.395, 12.686], [2.704, 3.849, 14.368], [5.777, 1.408, 11.989], [0.129, 7.356, 12.637], [7.882, 5.614, 7.475], [3.874, 9.891, 6.5], [2.011, 6.292, 8.965], [6.588, 8.412, 16.526], [6.33, 6.275, 10.071], [5.508, 2.968, 6.332], [2.642, 5.721, 12.505], [10.183, 0.298, 5.865], [0.75, 9.684, 6.428], [4.953, 0.424, 5.797], [7.728, 7.123, 9.793], [9.308, 1.839, 7.814], [2.818, 4.132, 12.786], [10.192, 0.167, 10.434], [4.207, 3.513, 12.169], [0.666, 5.363, 5.356], [6.073, 1.426, 6.479], [3.725, 6.947, 6.662], [9.153, 5.271, 6.631], [5.13, 4.514, 8.47], [2.016, 4.747, 9.567], [0.961, 4.175, 10.694], [10.303, 4.247, 6.172], [4.221, 5.457, 6.205], [10.201, 3.402, 9.993], [0.985, 0.092, 9.41], [8.816, 9.877, 12.497], [6.314, 4.744, 9.547], [3.804, 10.355, 8.064], [9.831, 1.718, 12.808], [2.442, 7.147, 5.726], [4.506, 8.368, 6.425], [0.769, 9.697, 8.062], [0.193, 8.203, 5.963], [7.716, 8.754, 12.08], [6.273, 9.361, 12.569], [7.91, 7.113, 8.126], [4.909, 0.551, 9.014], [2.463, 8.161, 12.363], [7.689, 4.542, 8.696], [4.406, 1.912, 9.828], [3.37, 6.848, 8.258], [3.756, 10.375, 12.415], [0.415, 5.449, 11.482], [10.053, 0.295, 12.048], [0.913, 6.577, 24.205], [0.905, 2.575, 22.637], [0.913, 5.1, 22.821], [4.411, 1.323, 24.217], [10.033, 1.363, 20.393], [2.788, 10.199, 19.178], [2.662, 5.426, 24.637], [6.087, 4.989, 19.23], [2.786, 3.768, 21.029], [5.99, 4.629, 17.168], [6.16, 3.986, 23.111], [6.163, 0.175, 24.644], [0.909, 1.32, 24.217], [7.909, 10.354, 22.823], [6.227, 1.196, 20.858], [0.94, 3.49, 19.298], [2.656, 6.521, 20.753], [0.929, 6.128, 19.015], [7.986, 4.403, 16.738], [4.414, 2.37, 20.539], [7.911, 6.576, 24.208], [4.408, 7.824, 22.63], [0.911, 10.355, 22.816], [9.781, 4.921, 19.28], [2.66, 2.617, 24.591], [7.906, 2.576, 22.631], [4.375, 6.221, 18.933], [0.748, 9.249, 16.941], [6.163, 7.866, 24.585], [7.91, 1.325, 24.215], [4.412, 10.351, 22.828], [2.661, 3.984, 23.115], [9.601, 3.701, 20.987], [2.754, 5.012, 17.168], [9.085, 5.044, 13.173], [8.078, 7.352, 12.738], [6.161, 9.238, 23.113], [9.66, 9.241, 23.101], [6.178, 10.249, 19.395], [0.809, 7.67, 20.502], [7.657, 1.015, 18.774], [4.412, 6.571, 24.212], [2.655, 7.869, 24.582], [9.653, 2.62, 24.593], [7.907, 7.826, 22.622], [2.64, 5.019, 19.35], [9.905, 4.628, 17.273], [9.662, 5.431, 24.635], [4.41, 5.1, 22.822], [9.581, 6.429, 20.627], [9.661, 7.871, 24.572], [4.404, 7.596, 20.539], [4.408, 2.572, 22.632], [2.66, 9.237, 23.107], [4.402, 8.892, 18.9], [2.266, 0.02, 17.304], [1.805, 7.754, 16.249], [6.114, 9.009, 21.007], [7.95, 7.656, 20.501], [9.662, 0.176, 24.633], [6.161, 5.425, 24.636], [9.627, 8.884, 21.007], [2.712, 9.046, 20.957], [7.921, 2.288, 20.397], [2.656, 0.174, 24.636], [6.195, 6.469, 20.658], [7.91, 5.103, 22.82], [0.913, 7.825, 22.619], [6.158, 2.617, 24.586], [9.659, 3.988, 23.116], [6.173, 3.684, 20.863], [1.044, 8.969, 18.939], [2.268, 1.351, 20.395], [7.87, 6.218, 18.617], [4.032, 7.248, 16.828], [8.119, 2.86, 15.53], [0.82, 2.37, 20.659], [8.892, 6.342, 10.584], [4.468, 0.921, 19.077], [7.995, 3.208, 13.102], [7.927, 3.732, 18.901], [4.111, 3.373, 16.522], [7.983, 6.252, 16.008], [7.501, 8.727, 18.872], [8.117, 0.597, 16.297], [7.857, 7.583, 17.152], [9.337, 8.419, 16.931], [4.352, 3.675, 19.019], [0.942, 1.636, 14.465], [1.008, 5.585, 15.696], [10.292, 0.27, 15.898]]}, "structure_after_r2SCAN": {"cell_angstrom": [10.5, 10.5, 30.0], "elements": "O Si O O O Si Si Si Si O O Si O O Si O O Si O O O Si O O O O O Si Si Si O O O O O Si O Si O Si O O O Si Si O O O Si Si O O Si O Si O O O O O O Si O O Si O O O O O O Si Hf O O Hf O Hf O Hf O O Hf O Hf O O O O O Hf Hf Hf O O Hf O O O Hf O Hf O Hf O O O O Hf Hf Hf Hf O Hf O O O Hf O O O O O Hf O Hf O O O O Hf O O O O Hf O O O O O Hf O O O O Pb O V O O Pb O Pb O O Pb V O O Pb Pb O", "tags": "0001011010000111101011011110001101000101110000011001111010000110010101112222112111222211111122212211222211112211122221122121221111122111212222111111111111111111111", "positions_angstrom": [[9.705, 2.914, 5.438], [5.353, 4.503, 6.849], [2.316, 9.972, 5.963], [6.264, 3.615, 10.662], [0.91, 6.389, 7.779], [9.386, 6.376, 12.223], [5.291, 10.36, 11.801], [0.956, 6.766, 6.18], [1.58, 6.828, 11.839], [6.154, 0.969, 8.045], [7.594, 1.298, 5.876], [10.492, 2.656, 8.589], [0.578, 3.699, 7.493], [7.672, 8.622, 10.426], [5.089, 2.6, 11.128], [1.647, 7.208, 10.222], [2.227, 10.031, 10.314], [9.18, 1.547, 6.215], [5.297, 10.029, 10.208], [6.654, 5.392, 6.47], [1.773, 3.258, 11.697], [2.417, 9.634, 11.881], [1.204, 1.643, 8.967], [1.094, 10.267, 12.655], [2.578, 3.836, 14.196], [5.806, 1.405, 11.981], [0.198, 7.352, 12.632], [7.882, 5.614, 7.475], [3.874, 9.891, 6.5], [2.011, 6.292, 8.965], [6.422, 8.673, 15.987], [6.356, 6.277, 10.087], [5.508, 2.968, 6.332], [2.714, 5.702, 12.374], [10.183, 0.298, 5.865], [0.75, 9.684, 6.428], [4.953, 0.424, 5.797], [7.747, 7.134, 9.794], [9.308, 1.839, 7.814], [2.826, 4.107, 12.645], [10.225, 0.131, 10.423], [4.244, 3.493, 12.151], [0.666, 5.363, 5.356], [6.073, 1.426, 6.479], [3.725, 6.947, 6.662], [9.153, 5.271, 6.631], [5.13, 4.514, 8.47], [2.019, 4.755, 9.535], [0.959, 4.183, 10.643], [10.303, 4.247, 6.172], [4.221, 5.457, 6.205], [10.177, 3.424, 9.973], [1.008, 0.085, 9.4], [8.805, 9.984, 12.476], [6.314, 4.755, 9.538], [3.804, 10.355, 8.064], [10.056, 1.739, 12.75], [2.442, 7.147, 5.726], [4.506, 8.368, 6.425], [0.769, 9.697, 8.062], [0.193, 8.203, 5.963], [7.752, 8.814, 12.059], [6.291, 9.359, 12.56], [7.91, 7.113, 8.126], [4.909, 0.551, 9.014], [2.56, 8.119, 12.301], [7.689, 4.542, 8.696], [4.397, 1.899, 9.83], [3.37, 6.848, 8.258], [3.779, 10.365, 12.403], [0.431, 5.42, 11.501], [10.128, 0.293, 12.038], [0.782, 6.671, 23.602], [0.774, 2.669, 22.034], [0.782, 5.194, 22.218], [4.28, 1.417, 23.614], [9.888, 1.484, 19.78], [2.67, 10.299, 18.562], [2.532, 5.52, 24.034], [5.967, 5.128, 18.667], [2.633, 3.846, 20.43], [5.845, 4.793, 16.596], [6.029, 4.08, 22.508], [6.032, 0.269, 24.04], [0.778, 1.414, 23.614], [7.778, 10.447, 22.22], [6.094, 1.299, 20.255], [0.793, 3.591, 18.685], [2.526, 6.638, 20.167], [0.791, 6.231, 18.427], [7.819, 4.573, 16.108], [4.289, 2.471, 19.953], [7.78, 6.67, 23.605], [4.277, 7.918, 22.026], [0.78, 10.449, 22.212], [9.638, 5.021, 18.689], [2.529, 2.711, 23.988], [7.775, 2.67, 22.028], [4.25, 6.349, 18.355], [0.605, 9.279, 16.413], [6.032, 7.96, 23.982], [7.779, 1.418, 23.612], [4.281, 10.445, 22.225], [2.53, 4.078, 22.512], [9.458, 3.806, 20.387], [2.656, 5.041, 16.674], [9.087, 5.116, 13.221], [8.16, 7.44, 12.74], [6.03, 9.332, 22.51], [9.529, 9.335, 22.498], [6.038, 10.368, 18.785], [0.671, 7.756, 19.913], [7.504, 1.155, 18.162], [4.281, 6.665, 23.609], [2.524, 7.963, 23.979], [9.522, 2.714, 23.99], [7.776, 7.92, 22.019], [2.512, 5.131, 18.768], [9.72, 4.771, 16.674], [9.531, 5.525, 24.032], [4.279, 5.194, 22.219], [9.441, 6.523, 20.04], [9.53, 7.965, 23.969], [4.27, 7.724, 19.933], [4.277, 2.666, 22.029], [2.529, 9.331, 22.504], [4.279, 9.01, 18.283], [2.153, 0.08, 16.672], [1.729, 7.806, 15.78], [5.973, 9.128, 20.401], [7.82, 7.765, 19.909], [9.531, 0.27, 24.03], [6.03, 5.518, 24.033], [9.498, 8.983, 20.403], [2.606, 9.166, 20.352], [7.774, 2.414, 19.784], [2.525, 0.268, 24.033], [6.06, 6.584, 20.096], [7.78, 5.197, 22.217], [0.782, 7.919, 22.016], [6.027, 2.711, 23.983], [9.528, 4.082, 22.513], [6.063, 3.789, 20.279], [0.915, 9.079, 18.377], [2.112, 1.444, 19.775], [7.714, 6.377, 18.05], [3.969, 7.28, 16.157], [7.87, 2.959, 14.997], [0.686, 2.468, 20.046], [8.914, 6.357, 10.601], [4.322, 1.05, 18.478], [8.226, 3.173, 12.69], [7.782, 3.869, 18.288], [4.079, 3.391, 16.094], [7.708, 6.457, 15.469], [7.392, 8.871, 18.298], [7.981, 0.704, 15.743], [7.666, 7.775, 16.596], [9.196, 8.509, 16.343], [4.256, 3.799, 18.476], [1.244, 1.538, 14.422], [0.891, 5.646, 15.216], [10.167, 0.419, 15.549]]}, "run_times": ["melt and quench of 2 cells with the learned potential PET-MAD, 64 runs (163 atoms): 3,244 to 5,828 s each on 4 vCPUs (AMD EPYC, Intel Xeon).", "r²SCAN relaxation, 127 runs (163 atoms): 108 to 819 s each on 16 vCPUs (AMD EPYC, Intel Xeon).", "HSE06 single point, 4 runs (163 atoms): 756 to 891 s each on 16 vCPUs (AMD EPYC)."]}